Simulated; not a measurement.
{"formula": "BaGeS2", "space_group": "Pmc2_1", "property": "refractive index and optical absorption", "method": {"name": "r²SCAN+rVV10 by independent particles, moved to HSE06's gap, without excitons, local fields, phonons or spin–orbit coupling", "program": "dft", "known_error": "In our tests on 54 crystals with direct gaps over 1.2 eV, it missed the refractive index measured below the gap by 3% on average, while Abbe numbers were about a quarter too high, and absorption near the edge was often only half the measured."}, "notes": ["The onsets share the error of HSE06's gap. In our tests on 150 semiconductors to which it gave 1 to 4 eV, HSE06 missed the measured gap by 0.3 eV on average, and was up to about 1 eV too narrow in ionic ones.", "Coordinates of k are in the reciprocal axes of the conventional cell.", "The remaining notes are on the crystal's structure and ground state.", "The gap in r²SCAN+rVV10 is typically 20 to 30% too narrow, by our tests."], "values": {"refractive_index_at_long_wavelengths": 2.7, "electronic_permittivity": 7.27, "refractive_index_at_589_nm": 3.34, "refractive_index_at_589_nm_by_polarisation": {"along a": 4.08, "along b": 3.01, "along c": 2.79}, "birefringence_at_long_wavelengths": 0.41, "birefringence_at_589_nm": 1.294, "abbe_number": null, "onset_of_direct_absorption_at_1_per_μm_eV": 1.66, "onset_above_band_gap_eV": 0.12, "onset_of_direct_absorption_at_10_per_μm_eV": 2.11, "direct_absorption_at_589_nm_per_μm": 9.4, "efficiency_of_an_ideal_solar_cell_0.5_μm_thick_by_direct_absorption_percent": 26.7}, "structure": {"cell": {"a": 4.142, "b": 4.409, "c": 11.375}, "sites": [["Ba", "2a", 0, 0.1956, 0], ["Ge", "2b", 0.5, 0.3881, 0.2334], ["S", "2a", 0, 0.2873, 0.7174], ["S", "2b", 0.5, 0.3089, 0.4294]], "relaxed_in": "r²SCAN+rVV10", "starting_structure": "a calculated one from the Open Quantum Materials Database"}, "ground_state": {"method": "r²SCAN+rVV10", "program": "dft", "energy_above_hull_meV_per_atom": 119, "magnetic_order": "none"}, "notes_on_the_results": {"notes": ["Every transition is moved up by 0.34 eV, which makes the least direct gap 1.65 eV, as in HSE06. The band gap in HSE06 is 1.55 eV, and without phonons nothing is absorbed between the two.", "The transition across r²SCAN+rVV10's least direct gap, at the zone-boundary point k = (0, 0.5, 0), is allowed: its Kane energy 2|p|²/m is 1.13 eV, as a mean over polarisations (0.00 along a, 2.7 along b and 0.70 along c). That is summed over the 2 transitions within about 0.03 eV of the lowest.", "The polarisations' onsets lie close together: their spread, from where one reaches 1 per μm to where all do, is 0.05 eV.", "Up to 9 eV, the mean ε₂, smoothed by 0.1 eV, has peaks of 4.1 at 2.3 eV, 6.6 at 4.3 eV and 8.0 at 6.1 eV.", "Light of 589 nm lies above the direct gap, so the index there is the real part of a complex one, which we haven't tested and which can change fast with the wavelength. The mean index doesn't rise from 656 nm to 486, where it is 3.12 and 2.81, so it has no Abbe number.", "Sunlight (AM1.5G) offers 27.4 mA/cm² above the band gap of 1.55 eV, of which a film 500 nm thick on a mirror, with no reflection at its front, absorbs 23.3 by direct transitions. With only the radiative loss of a perfect absorber with that gap, a film's efficiency would be 26.7%.", "The remaining notes are on the crystal's structure and ground state.", "Another structure of this formula, one built by analogy with a form of BaSnS₂, in space group P2_1/c, lies 18 meV per atom below the crystal."]}, "run_times": {"this_property": ["HSE06 single point with band energies (8 atoms, 72 k-points, bands at 4 k-points): 15 s on 16 vCPUs (AMD EPYC).", "r²SCAN+rVV10 single point with independent-particle optics (8 atoms, 80 k-points, 40-point k-mesh for the optics, 85 bands, k·p interpolation between the k-points): 79 s on 4 vCPUs (Intel Xeon).", "r²SCAN+rVV10 single point with independent-particle optics (8 atoms, 80 k-points, 1 k-point for the optics, 23 empty bands): 41 s on 4 vCPUs (Intel Xeon).", "Together these used 12 vCPU-minutes."]}}